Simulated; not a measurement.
{"formula": "SrYCu2", "space_group": "Amm2", "property": "Bader charges", "method": {"name": "r²SCAN, with Bader's analysis of the density", "program": "our DFT code", "known_error": "In our tests on over 100 crystals, our DFT code's and VASP's mean charges of an element differed by 0.01 e in the median, and by about 0.3 e at most, in perchlorates, where our DFT code's match a calculation with all the electrons."}, "notes": ["Sites are numbered by element in the order of the structure's list, and are given only where an element's atoms differ by 0.05 e or more.", "A Bader charge is not an oxidation state: in a salt it's usually smaller, and in an alloy it also counts how the atoms share the space.", "Our own script averages the atoms' charges, and gives any maximum of the density on a bond between two like atoms of a non-metal or metalloid to those atoms.", "Electrons between the atoms, as in an electride, count as an atom's unless the density has a maximum there."], "values": {"mean_charges_e": {"Sr": 1.24, "Y": 1.33, "Cu": -1.29}, "charges_of_unlike_sites_e": {"Cu1": -1.34, "Cu2": -1.24}, "mean_basin_volumes_Å3": {"Sr": 21.5, "Y": 22.8, "Cu": 28.3}}, "structure": {"cell": {"a": 4.212, "b": 3.948, "c": 12.134}, "sites": [["Sr", "2a", 0, 0, 0], ["Y", "2b", 0.5, 0, 0.2739], ["Cu", "2a", 0, 0, 0.7152], ["Cu", "2b", 0.5, 0, 0.6026]], "relaxed_in": "r²SCAN", "starting_structure": "a calculated one from the Alexandria database"}, "ground_state": {"method": "r²SCAN", "program": "our DFT code", "energy_above_hull_meV_per_atom": 131, "magnetic_order": "none"}, "run_times": {"this_property": ["Our DFT code, r²SCAN single point with Bader charges (4 atoms, 2,112 k-points): 2.5 min on 4 vCPUs (Intel Xeon)."]}}